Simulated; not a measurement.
{"material": "amorphous Zn₅₂Ge₂₉In₁₉ oxide", "family": "amorphous oxide semiconductors", "design": {"base": "Zn", "second": "In", "second_percent": 19, "third": "Ge", "third_percent": 29, "fourth": null, "fourth_percent": 0}, "nominal_atomic_percent": {"Ge": 12.16, "In": 7.97, "O": 58.07, "Zn": 21.8}, "method": "One cell of this glass, which learned potentials quenched from the melt and DFT then relaxed. One cell's values scatter about the glass's. Springs kept the hot anions from pairing. So fast a quench leaves more disorder than a real glass has, and the composition may really crystallise or unmix. VASP then calculated the cells in r²SCAN+rVV10 at one k-point, without spin. A cell counts as relaxed if no force is over 0.15 eV/Å. A learned potential proposes how the ions follow a strain or a field, and directions in which it slides are pinned. That can leave one cell's modulus a fifth too high. The moduli are Voigt's averages, an upper bound. Neighbours are counted within 1.32 times the cation's usual distance to its three nearest anions, and their means are over the cations. The mean bond length averages each kind of bond's median. The formation energy is from the elements' crystals and molecules, whose runs had their own cutoff and k-meshes, with no correction. The electrons' responses are plain r²SCAN's. ε∞ is from our DFT code, by perturbation theory on a 3×3×3 mesh, with the cells as VASP had relaxed them. The ions' part of κ is VASP's, with Born charges from a finite field at one k-point. The spectrum is VASP's, of independent electrons on a 3×3×3 mesh, with the empty bands raised by HSE06's shift. Tauc's line is fitted where α is 30,000 to 200,000 per cm, and no gap is given where it ends well below the cells' lowest transitions. The index is at 633 nm, from our DFT code's ε∞, with that spectrum's dispersion.", "check_against_measurements": {"summary": "Against measurements on dense films and bulk glasses of oxides and oxynitrides, this method's mean error, and its root-mean-square error in a change, were: density 1% low and 5% (45 cases); Young's modulus 18% low and 21% (29 cases); index 1% high and 3% (34 cases); dielectric constant κ 3% low and 37% (76 cases); Tauc gap 13% low and 23% (31 cases, and 1 with no value). Over amorphous materials of all sorts, they were 1% high and 2% for 50 bond lengths, and 1% high and 13% for 53 coordination numbers. No formation energy or thermal conductivity was compared. Those cases had ε∞ from VASP's finite field at one k-point, so the index and κ with our DFT code's ε∞ haven't been compared with measurements.", "properties": {"density": {"bar": "met", "least_change_taken_as_resolved": "12%"}, "Young's modulus": {"bar": "missed, with an error in a change of 21% (23% among films), against a bar of 11% and 64% for predicting no change", "least_change_taken_as_resolved": "26%"}, "refractive index": {"bar": "missed, with an error in a change of 4.1% among films, against a bar of 3.5% and 19% for predicting no change", "least_change_taken_as_resolved": "7%"}, "dielectric constant κ": {"bar": "missed, with an error in a change of 37% (45% among films), against a bar of 15% and 90% for predicting no change", "least_change_taken_as_resolved": "57%"}, "mean bond length": {"bar": "missed, with an error in a change of 2.7% among films, against a bar of 2% and 22% for predicting no change", "least_change_taken_as_resolved": "4%"}, "mean coordination number": {"bar": "missed, with an error in a change of 13% (15% among films), against a bar of 10% and 69% for predicting no change", "least_change_taken_as_resolved": "17%"}}}, "atoms_in_the_cell": {"Ge": 12, "In": 8, "O": 58, "Zn": 22}, "density_g_per_cm3": 5.227, "youngs_modulus_gpa": 77.2, "mean_coordination": 4.405, "mean_bond_length_angstrom": 1.963, "formation_energy_ev_per_atom": -1.667, "static_dielectric_constant": 10.888, "refractive_index": 1.958, "bulk_modulus_gpa": 78.346, "shear_modulus_gpa": 28.897, "electronic_dielectric_constant": 3.675, "hse06_gap_between_levels_at_gamma_ev": 2.718, "failures": [], "structure_from_the_learned_potential": {"cubic_cell_side_angstrom": 11.0, "positions_angstrom": {"Ge": [[2.84, 5.892, 9.717], [7.906, 9.176, 3.964], [6.33, 0.137, 1.179], [0.118, 2.524, 2.751], [9.931, 5.01, 8.213], [3.248, 6.811, 2.78], [9.616, 6.894, 2.252], [7.033, 4.644, 5.54], [3.531, 2.081, 5.568], [7.45, 3.286, 9.315], [10.02, 10.502, 5.759], [2.565, 7.771, 5.579]], "In": [[4.78, 8.298, 0.251], [6.593, 6.103, 2.412], [4.372, 2.997, 0.174], [9.802, 4.561, 0.48], [9.886, 7.111, 5.742], [7.313, 10.655, 9.065], [2.486, 0.048, 1.541], [1.692, 0.151, 7.898]], "O": [[2.68, 5.139, 8.159], [0.459, 3.321, 1.18], [10.023, 6.735, 7.81], [8.217, 4.61, 8.424], [10.77, 4.588, 9.664], [6.171, 4.797, 4.003], [3.017, 7.235, 1.126], [2.179, 1.032, 5.948], [5.682, 9.619, 1.749], [3.827, 8.949, 5.761], [7.869, 0.019, 0.332], [4.4, 6.701, 9.757], [1.122, 1.132, 2.867], [7.609, 1.761, 8.522], [2.81, 4.529, 10.844], [2.744, 1.736, 0.397], [2.757, 5.106, 2.96], [6.574, 7.016, 0.441], [4.895, 7.236, 3.16], [8.635, 5.448, 5.453], [7.778, 3.023, 5.541], [5.355, 1.101, 0.048], [9.376, 8.194, 1.073], [8.569, 5.48, 1.926], [5.066, 1.248, 5.766], [5.843, 9.517, 9.927], [0.011, 6.059, 1.385], [2.279, 7.933, 3.778], [5.936, 4.917, 6.825], [8.301, 3.222, 10.875], [3.745, 2.457, 3.828], [1.042, 9.514, 9.195], [8.954, 9.025, 5.509], [9.42, 2.2, 2.433], [6.779, 10.637, 7.105], [3.033, 6.09, 5.489], [10.606, 10.757, 7.366], [0.248, 3.616, 4.149], [1.272, 1.99, 8.752], [9.057, 0.887, 5.322], [1.498, 6.987, 9.866], [8.764, 9.209, 9.375], [6.549, 1.214, 2.601], [7.929, 7.54, 3.34], [8.866, 10.263, 2.972], [0.358, 10.048, 4.717], [6.408, 9.871, 4.462], [10.804, 4.161, 6.926], [0.997, 7.838, 6.367], [0.881, 9.561, 1.553], [5.799, 3.802, 9.693], [10.536, 7.22, 3.743], [5.274, 4.522, 1.385], [3.548, 10.656, 3.347], [3.247, 9.77, 0.073], [2.909, 3.581, 6.19], [3.718, 10.99, 8.092], [10.546, 0.578, 10.925]], "Zn": [[1.636, 8.595, 10.972], [7.916, 8.248, 10.761], [4.795, 9.131, 3.701], [5.762, 5.531, 10.511], [4.934, 10.321, 6.752], [4.627, 3.969, 3.129], [10.301, 10.307, 9.403], [4.108, 5.155, 6.853], [0.985, 2.027, 10.615], [8.282, 1.105, 3.551], [1.919, 4.562, 4.726], [9.68, 3.587, 5.426], [7.296, 1.37, 6.487], [9.962, 10.087, 1.274], [1.626, 5.015, 1.284], [0.655, 7.803, 8.317], [0.569, 8.789, 3.261], [1.544, 3.578, 7.806], [9.01, 1.575, 0.561], [1.914, 0.08, 4.349], [4.314, 10.846, 9.84], [5.125, 0.827, 3.808]]}}, "structure_relaxed_by_dft": {"cubic_cell_side_angstrom": 10.971, "positions_angstrom": {"Ge": [[2.818, 5.886, 9.678], [7.864, 9.166, 3.952], [6.329, 0.128, 1.168], [0.119, 2.524, 2.736], [9.912, 4.985, 8.186], [3.225, 6.771, 2.788], [9.581, 6.885, 2.251], [7.005, 4.648, 5.541], [3.546, 2.072, 5.56], [7.42, 3.277, 9.279], [9.989, 10.488, 5.751], [2.546, 7.752, 5.568]], "In": [[4.771, 8.255, 0.285], [6.577, 6.058, 2.405], [4.366, 2.98, 0.165], [9.769, 4.57, 0.473], [9.847, 7.096, 5.732], [7.323, 10.621, 9.033], [2.471, 0.041, 1.534], [1.711, 0.143, 7.879]], "O": [[2.641, 5.175, 8.101], [0.453, 3.332, 1.169], [9.984, 6.714, 7.795], [8.191, 4.606, 8.396], [10.753, 4.538, 9.635], [6.122, 4.788, 4.011], [2.99, 7.188, 1.125], [2.193, 1.02, 5.945], [5.69, 9.582, 1.764], [3.836, 8.909, 5.744], [7.88, 0.018, 0.33], [4.375, 6.707, 9.725], [1.107, 1.118, 2.855], [7.595, 1.747, 8.493], [2.81, 4.499, 10.782], [2.742, 1.747, 0.436], [2.73, 5.067, 2.95], [6.552, 6.973, 0.445], [4.882, 7.211, 3.132], [8.607, 5.437, 5.43], [7.729, 3.017, 5.535], [5.357, 1.087, 0.023], [9.317, 8.183, 1.072], [8.55, 5.448, 1.948], [5.09, 1.249, 5.76], [5.892, 9.458, 9.944], [0.008, 6.069, 1.366], [2.271, 7.929, 3.764], [5.926, 4.958, 6.839], [8.26, 3.234, 10.847], [3.726, 2.42, 3.813], [1.07, 9.497, 9.171], [8.915, 9.014, 5.497], [9.384, 2.225, 2.427], [6.79, 10.58, 7.078], [3.024, 6.073, 5.442], [10.587, 10.749, 7.356], [0.247, 3.598, 4.149], [1.33, 1.983, 8.735], [9.048, 0.921, 5.31], [1.459, 6.959, 9.859], [8.777, 9.184, 9.342], [6.532, 1.229, 2.576], [7.89, 7.523, 3.338], [8.839, 10.252, 2.972], [0.36, 10.014, 4.721], [6.363, 9.874, 4.456], [10.776, 4.135, 6.893], [0.984, 7.818, 6.361], [0.869, 9.539, 1.54], [5.758, 3.783, 9.639], [10.509, 7.197, 3.745], [5.257, 4.497, 1.382], [3.534, 10.613, 3.336], [3.259, 9.731, 0.086], [2.923, 3.575, 6.183], [3.74, 10.936, 8.064], [10.538, 0.6, 10.902]], "Zn": [[1.624, 8.56, 10.954], [7.859, 8.252, 10.724], [4.75, 9.082, 3.723], [5.735, 5.512, 10.461], [4.95, 10.264, 6.72], [4.599, 3.942, 3.129], [10.298, 10.307, 9.38], [4.098, 5.154, 6.826], [0.994, 2.055, 10.587], [8.251, 1.13, 3.544], [1.897, 4.542, 4.722], [9.641, 3.549, 5.398], [7.253, 1.369, 6.467], [9.915, 10.073, 1.255], [1.626, 5.025, 1.248], [0.627, 7.79, 8.31], [0.55, 8.775, 3.245], [1.551, 3.573, 7.782], [8.994, 1.596, 0.552], [1.908, 0.079, 4.341], [4.328, 10.783, 9.809], [5.133, 0.789, 3.797]]}}, "run_times": ["r²SCAN response to a field in our DFT code, 4 runs (98 to 100 atoms): 27 to 42 s each on one H100."]}